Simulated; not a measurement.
{"formula": "MgIr3B4", "space_group": "Cmcm", "property": "plasma frequency and Fermi velocity", "method": {"name": "r²SCAN", "program": "The DFT code and BoltzTraP2 26.3.1", "known_error": "In our tests on 28 metals, its plasma frequencies missed the measured ones by 13% in the median and were mostly too high, most of all in the magnets Fe and FeSn, at 1.7 and 2.6 times the measured."}, "notes": ["BoltzTraP2 interpolated the bands from 220 irreducible k-points. The sums over the Fermi surface are at 300 K, without spin–orbit coupling. The plasma frequency is Drude's, unscreened. All electrons are taken to have one mean free path λ, which isn't calculated. Correlations that make electrons heavier are left out."], "structure": {"cell": {"a": 3.122, "b": 11.458, "c": 9.61}, "sites": [["Mg", "4a", 0, 0, 0], ["Ir", "4c", 0, 0.4837, 0.25], ["Ir", "8f", 0, 0.3005, 0.6099], ["B", "4c", 0, 0.1302, 0.25], ["B", "4c", 0, 0.8522, 0.25], ["B", "8f", 0, 0.3416, 0.1057]], "relaxed_in": "r²SCAN", "starting_structure": "a calculated one from the Open Quantum Materials Database"}, "values": {"plasma_frequency_eV": 3.57, "rms_fermi_velocity_1e5_m_per_s": 5.58, "resistivity_times_mean_free_path_1e-16_ohm_m2": 22.5, "lowest_plasma_frequency_eV": 3.07, "highest_plasma_frequency_eV": 4.34, "resistivity_times_mean_free_path_along_best_axis_1e-16_ohm_m2": 15.4, "resistivity_times_mean_free_path_along_worst_axis_1e-16_ohm_m2": 32.5}, "ground_state": {"method": "r²SCAN", "program": "dft", "energy_above_hull_meV_per_atom": 42, "magnetic_order": "none"}, "notes_on_the_results": {"notes": ["The plasma frequency is 4.34 eV along a, 3.16 along c and 3.07 along b, with a root mean square of 3.57. On their own k-mesh, these sums have 0.17 states per eV and atom at the Fermi level.", "The resistivity times λ is 15.4 × 10⁻¹⁶ Ω m² along a, 26.7 along c and 32.5 along b, with a harmonic mean of 22.5."]}, "run_times": {"this_property": ["r²SCAN single point with band energies, 3 runs (16 atoms, 324 k-points): from 10 s (bands at 96 k-points) to 19 s (bands at 320 k-points) on 16 vCPUs (AMD EPYC), summing to 46 s.", "BoltzTraP2, band interpolation and Boltzmann transport, 2 runs (16 atoms, 4 bands): 3 s (96 irreducible k-points) and 5 s (220 irreducible k-points) on 4 vCPUs (AMD EPYC).", "Together these used 13 vCPU-minutes."]}}